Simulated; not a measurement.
{"series": "Ions by the loss of NEtMe from B(NEtMe)X, in the gas", "what_changes": "the ligand X", "about": "These values are gathered from the members' own records, and the series may have further members that aren't given here. A pair of members is compared in the methods that have both. The methods disagree on it if two put it in opposite orders, each by more than any stated margin, and it's otherwise too close to tell if one is within that margin. Signs are counted likewise. A percentage is null where the mean size is within the margin. Agreement between methods doesn't show that they're right.", "quantities": [{"quantity": "the threshold at 0 K of dissociative attachment, with the electron on what is lost, in eV", "methods_and_checks": ["A threshold is the least energy that an electron has to bring for the parts at rest, with no barrier or resonance calculated, and a negative one means that the step gives out energy. Single points in PySCF, in a triple-zeta basis with diffuse functions (quadruple zeta for CCSD(T)), on ωB97X-D3(BJ) structures, with a shared spin–orbit shift and, unless the value is vertical, zero-point energy. A member may never have been made. Each ion has the lowest form that any start reached. Other isomers weren't searched for, and may lie lower. Thresholds of attachment aren't checked against measurements."], "members": [{"member": "e⁻ + BH(NEtMe) → BH + NEtMe⁻ (X = H)", "ωB97M-V": 3.96, "PBE0-D3(BJ)": 4.36, "r²SCAN-D4": 4.41, "B2GP-PLYP-D3(BJ)": 4.14, "CCSD(T)": 3.89}, {"member": "e⁻ + BMe(NEtMe) → BMe + NEtMe⁻ (X = Me)", "ωB97M-V": 3.42, "PBE0-D3(BJ)": 3.81, "r²SCAN-D4": 3.8, "B2GP-PLYP-D3(BJ)": 3.62, "CCSD(T)": 3.41}, {"member": "e⁻ + BCl(NEtMe) → BCl + NEtMe⁻ (X = Cl)", "ωB97M-V": 2.96, "PBE0-D3(BJ)": 3.37, "r²SCAN-D4": 3.33, "B2GP-PLYP-D3(BJ)": 3.19, "CCSD(T)": 2.92}], "agreement": {"margin": 0.05, "all methods": {"on_each_member's_sign": {"agree": 3, "disagree": 0}, "on_each_pair's_order": {"agree": 3, "disagree": 0}}, "PBE0-D3(BJ) against ωB97M-V": {"on_each_member's_sign": {"agree": 3, "disagree": 0}, "on_each_pair's_order": {"agree": 3, "disagree": 0}, "mean_difference": 0.4, "mean_absolute_difference_as_percent_of_the_mean_size": 11.6, "mean_absolute_difference_in_changes_between_members_as_percent_of_their_mean_size": 2.0}, "r²SCAN-D4 against ωB97M-V": {"on_each_member's_sign": {"agree": 3, "disagree": 0}, "on_each_pair's_order": {"agree": 3, "disagree": 0}, "mean_difference": 0.4, "mean_absolute_difference_as_percent_of_the_mean_size": 11.6, "mean_absolute_difference_in_changes_between_members_as_percent_of_their_mean_size": 8.0}, "B2GP-PLYP-D3(BJ) against ωB97M-V": {"on_each_member's_sign": {"agree": 3, "disagree": 0}, "on_each_pair's_order": {"agree": 3, "disagree": 0}, "mean_difference": 0.203, "mean_absolute_difference_as_percent_of_the_mean_size": 5.9, "mean_absolute_difference_in_changes_between_members_as_percent_of_their_mean_size": 5.0}, "CCSD(T) against ωB97M-V": {"on_each_member's_sign": {"agree": 3, "disagree": 0}, "on_each_pair's_order": {"agree": 3, "disagree": 0}, "mean_difference": -0.04, "mean_absolute_difference_as_percent_of_the_mean_size": 1.2, "mean_absolute_difference_in_changes_between_members_as_percent_of_their_mean_size": 6.0}}}, {"quantity": "the threshold at 0 K of dissociative ionisation, in eV", "methods_and_checks": ["A threshold is the least energy that an electron has to bring for the parts at rest, with no barrier or resonance calculated, and a negative one means that the step gives out energy. Single points in PySCF, in a triple-zeta basis with diffuse functions (quadruple zeta for CCSD(T)), on ωB97X-D3(BJ) structures, with a shared spin–orbit shift and, unless the value is vertical, zero-point energy. A member may never have been made. Each ion has the lowest form that any start reached. Other isomers weren't searched for, and may lie lower. The check that follows covers only the members that are marked as within it. On 16 measured thresholds of dissociative ionisation (of halomethanes, three hydrides and three carbonyls), ωB97M-V is off by a mean of 0.25 eV (2.1%), which passes the limit of 3% that was set beforehand, as do its trends."], "members": [{"member": "e⁻ + BH(NEtMe) → BH⁺ + NEtMe + 2 e⁻ (X = H)", "ωB97M-V": 14.27, "PBE0-D3(BJ)": 14.38, "r²SCAN-D4": 14.27, "B2GP-PLYP-D3(BJ)": 14.22, "CCSD(T)": 14.3}, {"member": "e⁻ + BMe(NEtMe) → BMe⁺ + NEtMe + 2 e⁻ (X = Me)", "ωB97M-V": 12.78, "PBE0-D3(BJ)": 12.83, "r²SCAN-D4": 12.65, "B2GP-PLYP-D3(BJ)": 12.8, "CCSD(T)": 12.9}, {"member": "e⁻ + BCl(NEtMe) → BCl⁺ + NEtMe + 2 e⁻ (X = Cl)", "ωB97M-V": 13.46, "PBE0-D3(BJ)": 13.56, "r²SCAN-D4": 13.38, "B2GP-PLYP-D3(BJ)": 13.49, "CCSD(T)": 13.54}], "agreement": {"margin": 0.05, "all methods": {"on_each_member's_sign": {"agree": 3, "disagree": 0}, "on_each_pair's_order": {"agree": 3, "disagree": 0}}, "PBE0-D3(BJ) against ωB97M-V": {"on_each_member's_sign": {"agree": 3, "disagree": 0}, "on_each_pair's_order": {"agree": 3, "disagree": 0}, "mean_difference": 0.0867, "mean_absolute_difference_as_percent_of_the_mean_size": 0.6, "mean_absolute_difference_in_changes_between_members_as_percent_of_their_mean_size": 4.0}, "r²SCAN-D4 against ωB97M-V": {"on_each_member's_sign": {"agree": 3, "disagree": 0}, "on_each_pair's_order": {"agree": 3, "disagree": 0}, "mean_difference": -0.07, "mean_absolute_difference_as_percent_of_the_mean_size": 0.5, "mean_absolute_difference_in_changes_between_members_as_percent_of_their_mean_size": 8.7}, "B2GP-PLYP-D3(BJ) against ωB97M-V": {"on_each_member's_sign": {"agree": 3, "disagree": 0}, "on_each_pair's_order": {"agree": 3, "disagree": 0}, "mean_difference": 0.0, "mean_absolute_difference_as_percent_of_the_mean_size": 0.2, "mean_absolute_difference_in_changes_between_members_as_percent_of_their_mean_size": 5.4}, "CCSD(T) against ωB97M-V": {"on_each_member's_sign": {"agree": 3, "disagree": 0}, "on_each_pair's_order": {"agree": 3, "disagree": 0}, "mean_difference": 0.0767, "mean_absolute_difference_as_percent_of_the_mean_size": 0.6, "mean_absolute_difference_in_changes_between_members_as_percent_of_their_mean_size": 6.0}}}, {"quantity": "the threshold at 0 K of dissociative attachment, with the electron on what remains, in eV", "methods_and_checks": ["A threshold is the least energy that an electron has to bring for the parts at rest, with no barrier or resonance calculated, and a negative one means that the step gives out energy. Single points in PySCF, in a triple-zeta basis with diffuse functions (quadruple zeta for CCSD(T)), on ωB97X-D3(BJ) structures, with a shared spin–orbit shift and, unless the value is vertical, zero-point energy. A member may never have been made. Each ion has the lowest form that any start reached. Other isomers weren't searched for, and may lie lower. Thresholds of attachment aren't checked against measurements."], "members": [{"member": "e⁻ + BH(NEtMe) → BH⁻ + NEtMe (X = H)", "ωB97M-V": 4.39, "PBE0-D3(BJ)": 4.47, "r²SCAN-D4": 4.38, "B2GP-PLYP-D3(BJ)": 4.56, "CCSD(T)": 4.41}, {"member": "e⁻ + BCl(NEtMe) → BCl⁻ + NEtMe (X = Cl)", "ωB97M-V": 3.65, "PBE0-D3(BJ)": 3.74, "r²SCAN-D4": 3.63, "B2GP-PLYP-D3(BJ)": 3.82, "CCSD(T)": 3.67}], "agreement": {"margin": 0.05, "all methods": {"on_each_member's_sign": {"agree": 2, "disagree": 0}, "on_each_pair's_order": {"agree": 1, "disagree": 0}}, "PBE0-D3(BJ) against ωB97M-V": {"on_each_member's_sign": {"agree": 2, "disagree": 0}, "on_each_pair's_order": {"agree": 1, "disagree": 0}, "mean_difference": 0.085, "mean_absolute_difference_as_percent_of_the_mean_size": 2.1, "mean_absolute_difference_in_changes_between_members_as_percent_of_their_mean_size": 1.4}, "r²SCAN-D4 against ωB97M-V": {"on_each_member's_sign": {"agree": 2, "disagree": 0}, "on_each_pair's_order": {"agree": 1, "disagree": 0}, "mean_difference": -0.015, "mean_absolute_difference_as_percent_of_the_mean_size": 0.4, "mean_absolute_difference_in_changes_between_members_as_percent_of_their_mean_size": 1.4}, "B2GP-PLYP-D3(BJ) against ωB97M-V": {"on_each_member's_sign": {"agree": 2, "disagree": 0}, "on_each_pair's_order": {"agree": 1, "disagree": 0}, "mean_difference": 0.17, "mean_absolute_difference_as_percent_of_the_mean_size": 4.2, "mean_absolute_difference_in_changes_between_members_as_percent_of_their_mean_size": 0.0}, "CCSD(T) against ωB97M-V": {"on_each_member's_sign": {"agree": 2, "disagree": 0}, "on_each_pair's_order": {"agree": 1, "disagree": 0}, "mean_difference": 0.02, "mean_absolute_difference_as_percent_of_the_mean_size": 0.5, "mean_absolute_difference_in_changes_between_members_as_percent_of_their_mean_size": 0.0}}}]}